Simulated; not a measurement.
{"formula": "Cs2Li2ThTe4", "space_group": "C2/m", "property": "lattice thermal conductivity", "of": {"temperature_K": 300}, "method": {"name": "the phonons' Boltzmann equation with three-phonon, four-phonon and isotope scattering, and wave-like tunnelling between branches, on forces from r²SCAN+rVV10", "program": "The DFT code, phono3py 4.13 and FourPhonon 1.3, with our own scripts for the force constants", "known_error": "In our test of r²SCAN near 300 K on 44 crystals that are bonded in three dimensions, it lay typically 13% above single crystals' measured values and 50% above polycrystals', and one in ten was off by a factor of 2."}, "notes": ["The crystal is taken as perfectly ordered, and any mixing of its elements on one kind of site, as in a solid solution, would usually lower the conductivity, and greatly if their masses differ widely.", "The conductivity is a mean over directions, for the perfect lattice as it is at 0 K, whether or not that survives to this temperature.", "The force constants were fitted to the forces in 158 randomly displaced supercells, with Born charges found by perturbation theory with r²SCAN.", "The strongest bonds set the cubic forces' share, which says little of a loosely held atom.", "The carriers' medians are weighted by the heat that each mode carries, and that of the free path needn't be the product of the other two. These medians follow whichever modes still carry the heat, so more scattering can raise them.", "Branches are counted from the lowest at each wavevector.", "The phonons' mesh has 1,050 wavevectors, and a listed mode's share of the heat is that of all its equivalent wavevectors together. The modes nearest Γ also stand for the longer waves that the mesh misses, so their shares, and those of the lowest frequencies, depend on the mesh.", "Tunnelling between branches is in the conductivity, and is left out of the shares of the heat and of the medians.", "An element's sites are numbered in the order in which the structure lists them.", "Wavevectors q are in the reciprocal axes of the conventional cell.", "The vibrations are calculated without spin–orbit coupling, which can shift them with such heavy atoms.", "The remaining notes are on the crystal's structure and ground state.", "The gap in r²SCAN+rVV10 is typically 20 to 30% too narrow, by our tests.", "With spin–orbit coupling a gap in r²SCAN+rVV10 is usually too narrow, so it needn't be nearer the real one than the gap without."], "structure": {"cell": {"a": 16.936, "b": 4.648, "c": 8.765, "beta": 109.05}, "sites": [["Cs", "4i", 0.1382, 0, 0.5637], ["Li", "4i", 0.3189, 0, 0.0142], ["Th", "2a", 0, 0, 0], ["Te", "4i", 0.1937, 0, 0.1644], ["Te", "4i", 0.483, 0, 0.2322]], "relaxed_in": "r²SCAN+rVV10", "starting_structure": "a calculated one from the Alexandria database"}, "values": {"conductivity_W_per_m_K": 1.2, "conductivity_by_axis_W_per_m_K": {"a": 1.1, "b": 1.6, "c": 0.92}, "principal_conductivities_W_per_m_K": [0.86, 1.1, 1.6], "isotopically_pure_conductivity_W_per_m_K": 1.2, "conductivity_in_100_nm_grains_W_per_m_K": 0.92, "conductivity_by_axis_within_one_100_nm_grain_W_per_m_K": {"a": 0.85, "b": 1.3, "c": 0.67}, "frequency_below_which_heat_is_carried_in_100_nm_grains_cm-1": {"50%": 36, "90%": 84}, "percent_of_heat_by_the_lowest_three_branches_in_100_nm_grains": 65, "lattice_thermal_diffusivity_mm2_per_s": 1.1, "isochoric_heat_capacity_MJ_per_m3_K": 1.09, "heat_carriers": {"median_free_path_nm": 17, "median_speed_km_per_s": 1.4, "median_lifetime_ps": 12, "percent_of_heat_capacity_that_carries_half_the_heat": 2.0}, "frequency_below_which_heat_is_carried_cm-1": {"50%": 31, "90%": 73}, "percent_of_heat_by_frequency_cm-1": {"0 to 20": 29, "20 to 40": 37, "40 to 60": 19, "60 to 80": 6, "80 to 100": 1, "100 to 120": 3, "over 120": 4}, "percent_of_heat_by_branch": {"1": 24, "2": 22, "3": 26, "4": 4, "5": 3, "6": 3, "7 to 27": 19}, "modes_that_carry_the_most_heat": [{"branch": 3, "at": "q = (0, 1/15, 0)", "equivalent_wavevectors": 2, "frequency_cm-1": 14, "speed_km_per_s": 3.0, "lifetime_ps": 89, "percent_of_heat": 3.1}, {"branch": 1, "at": "q = (1/5, 0, −1/7)", "equivalent_wavevectors": 2, "frequency_cm-1": 9, "speed_km_per_s": 1.5, "lifetime_ps": 260, "percent_of_heat": 2.6}, {"branch": 1, "at": "q = (0, 1/15, 1/7)", "equivalent_wavevectors": 4, "frequency_cm-1": 11, "speed_km_per_s": 1.5, "lifetime_ps": 130, "percent_of_heat": 2.1}, {"branch": 3, "at": "q = (1/5, 0, 0)", "equivalent_wavevectors": 2, "frequency_cm-1": 12, "speed_km_per_s": 2.9, "lifetime_ps": 75, "percent_of_heat": 2.0}, {"branch": 2, "at": "q = (1/5, 1/15, 0)", "equivalent_wavevectors": 4, "frequency_cm-1": 11, "speed_km_per_s": 1.8, "lifetime_ps": 89, "percent_of_heat": 1.8}, {"branch": 3, "at": "q = (0, 0, 1/7)", "equivalent_wavevectors": 2, "frequency_cm-1": 15, "speed_km_per_s": 2.6, "lifetime_ps": 43, "percent_of_heat": 1.3}, {"branch": 3, "at": "q = (1/5, 1/15, 0)", "equivalent_wavevectors": 4, "frequency_cm-1": 19, "speed_km_per_s": 2.9, "lifetime_ps": 23, "percent_of_heat": 1.3}, {"branch": 2, "at": "q = (0, 1/15, 0)", "equivalent_wavevectors": 2, "frequency_cm-1": 9, "speed_km_per_s": 1.8, "lifetime_ps": 66, "percent_of_heat": 0.9}], "heat_capacity_weighted_anharmonic_linewidth_percent_of_frequency": 1.9, "cubic_forces_at_classical_thermal_displacements_percent_of_harmonic": 24, "four_phonon_percent_of_heat_carrying_phonons_scattering": 11, "tunnelling_percent_of_conductivity": 5}, "ground_state": {"method": "r²SCAN+rVV10", "program": "dft", "energy_above_hull_meV_per_atom": 0, "magnetic_order": "none"}, "notes_on_the_results": {"notes": ["The direction of the lowest principal value lies 10° from the normal to a and b.", "The conductivity would be 13% higher without four-phonon scattering, and 2% lower in the relaxation-time approximation.", "Our own correction for the longest sound waves, which phono3py's mesh samples poorly, gives 9% of the conductivity.", "The grains' walls are taken to scatter every phonon. The conductivity in grains includes 0.06 W/(m K) of tunnelling, which was calculated again with the walls' scattering added to the modes' widths. The values by axis within one grain include tunnelling.", "Tunnelling isn't calculated again for the mean values without four-phonon scattering and with one isotope of each element, but is held at 0.06 W/(m K).", "By the fitted force constants, the lowest optical mode at Γ is 45 cm⁻¹, moving the atoms mostly along b, with 92% of its kinetic energy on Cs; and the lowest mode of the waves that double the cell, at q = (0, 0, 1/2), is 21 cm⁻¹, moving the atoms mostly along b, with 54% of its kinetic energy on Te (30% on Te1 and 24% on Te2), 28% on Th and 16% on Cs. Under 40 cm⁻¹ the fit can be off by tens of cm⁻¹, and can hide a weak instability. A mode can be low because its atoms are heavy, so these shares needn't show which atom is held most loosely.", "A separate calculation of its harmonic spectrum, by frozen waves, found no imaginary mode at its own wavevectors."]}, "run_times": {"this_property": ["Drawing of randomly displaced supercells: 1 s on 4 vCPUs (AMD EPYC).", "r²SCAN+rVV10 single point, 162 runs: from 5 s (27 atoms, 2×2×2 k-mesh) to 47 s (45 atoms, 2×2×2 k-mesh) on 16 vCPUs, summing to 51 min.", "r²SCAN DFPT permittivity and Born charges with their ground state (9 atoms, 60 k-points, further k-points of its own for the field's response): 46 s on 16 vCPUs (Intel Xeon).", "phono3py and FourPhonon, phonon Boltzmann transport with three-phonon scattering and randomly sampled four-phonon processes, after a fit of force constants to given forces (9 atoms, 1,050 three-phonon q-points): 5.4 min on 16 vCPUs (AMD EPYC).", "Together these used 15 vCPU-hours."]}}